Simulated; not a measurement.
{"formula": "BiAuS2", "space_group": "P1", "property": "electric field gradients and quadrupole couplings", "method": {"name": "r²SCAN+rVV10", "program": "dft", "known_error": "These runs use's own PAW data, which differ from the ground state's."}, "notes": ["Spin–orbit coupling is left out, which can move the gradients at and beside Bi and Au. In our tests it moved some heavy elements' by next to nothing, and Bi's in Bi₂Se₃ by over half.", "The remaining notes are on the crystal's structure and ground state.", "The ground state's two gaps alone don't show whether spin–orbit coupling has inverted the bands.", "Without spin–orbit coupling, the gap in r²SCAN+rVV10 of a compound of Pb, Bi or Po can be far wider than the real one, as it is in PbTe and Bi₂Te₃.", "With spin–orbit coupling a gap in r²SCAN+rVV10 is usually too narrow, unless the bands are inverted, so it needn't be nearer the real one than the gap without."], "caution": "Some of these results are doubtful; see the notes after them.", "values": {"sites": {"Bi1": {"Vzz_1e21_V_per_m2": -16.6, "asymmetry": 0.68, "Vzz_axis": "towards a neighbouring S", "isotope": "209Bi", "quadrupole_coupling_size_MHz": 170, "highest_NQR_line_MHz": 27.2}, "Bi2": {"Vzz_1e21_V_per_m2": -17.4, "asymmetry": 0.18, "Vzz_axis": "at 25° to its shortest bond (to S)", "isotope": "209Bi", "quadrupole_coupling_size_MHz": 178, "highest_NQR_line_MHz": 29.6}, "Au1": {"Vzz_1e21_V_per_m2": -37.2, "asymmetry": 0.87, "isotope": "197Au", "quadrupole_coupling_size_MHz": 492, "highest_NQR_line_MHz": 275}, "Au2": {"Vzz_1e21_V_per_m2": -48.7, "asymmetry": 0.13, "isotope": "197Au", "quadrupole_coupling_size_MHz": 644, "highest_NQR_line_MHz": 323}, "S1": {"Vzz_1e21_V_per_m2": 6.15, "asymmetry": 0.62, "isotope": "33S", "quadrupole_coupling_size_MHz": 10.3, "highest_NQR_line_MHz": 5.48}, "S2": {"Vzz_1e21_V_per_m2": 4.88, "asymmetry": 0.88, "isotope": "33S", "quadrupole_coupling_size_MHz": 8.2, "highest_NQR_line_MHz": 4.6}, "S3": {"Vzz_1e21_V_per_m2": -6.86, "asymmetry": 0.25, "isotope": "33S", "quadrupole_coupling_size_MHz": 11.5, "highest_NQR_line_MHz": 5.82}, "S4": {"Vzz_1e21_V_per_m2": 5.41, "asymmetry": 0.26, "isotope": "33S", "quadrupole_coupling_size_MHz": 9.09, "highest_NQR_line_MHz": 4.6}}}, "structure": {"cell": {"a": 4.075, "b": 6.488, "c": 8.155, "alpha": 81.27, "beta": 76.55, "gamma": 88.7}, "sites": [["Bi", "1a", 0, 0, 0], ["Bi", "1a", 0.2358, 0.8245, 0.4938], ["Au", "1a", 0.4454, 0.6381, 0.832], ["Au", "1a", 0.8789, 0.5238, 0.1476], ["S", "1a", 0.399, 0.0976, 0.2182], ["S", "1a", 0.6474, 0.9846, 0.7462], ["S", "1a", 0.7786, 0.5762, 0.4246], ["S", "1a", 0.9816, 0.4106, 0.8818]], "relaxed_in": "r²SCAN+rVV10", "starting_structure": "a calculated one from the Alexandria database"}, "ground_state": {"method": "r²SCAN+rVV10", "program": "dft", "energy_above_hull_meV_per_atom": 99, "magnetic_order": "none"}, "notes_on_the_results": {"notes": ["The gradients are for atoms at rest. Vzz is the tensor's principal value of largest size. A coupling is the size of eQVzz/h, for the isotope's tabulated quadrupole moment Q (Stone, IAEA, INDC(NDS)-0833, 2021, and for Bi arXiv:2503.19488). A site's number counts its element's sites in the structure's order.", "By Löwdin's projections in the DFT code, Bi1's p orbital along the axis of Vzz holds 0.81 electrons, and the two across it 0.73 each on average; Bi2's p orbital along the axis of Vzz holds 0.80 electrons, and the two across it 0.72 each on average. These counts move charge from anions to cations, so they compare only between sites with like neighbours, and to about 0.03 electron. In our tests an imbalance of under 0.2 electron followed the gradient poorly.", "The gradient at Au1 and Au2 is less sure than the known error says. Those of linear gold(I) were 11 to 38% too small, and those of square-planar gold(III) up to 1.9 mm/s off, most of all where the measured one is near zero.", "Where the asymmetry is near 1, Vzz's sign and axis say little.", "The remaining notes are on the crystal's structure and ground state.", "Another structure of this formula, one built by analogy with a form of AgBiS₂, in space group P3_221, lies 43 meV per atom below the crystal."]}, "run_times": {"this_property": ["r²SCAN+rVV10 single point with electric field gradients (8 atoms, 192 k-points): 25 s on 4 vCPUs (Intel Xeon).", "r²SCAN+rVV10 single point (8 atoms, 192 k-points): 11 s on 16 vCPUs (AMD EPYC).", "Together these used 4.6 vCPU-minutes."]}}